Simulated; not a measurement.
{"material": "amorphous Si₀.₉Sc₀.₁O₁.₉₅ on InAlAs₂", "family": "amorphous insulators on silicon, germanium and other cubic channels", "design": {"channel": "InAlAs2", "host": "Si", "guest": "Sc", "share": 0.1, "nitrogen": 0}, "what": "one periodic stack of amorphous Si₀.₉Sc₀.₁O₁.₉₅ and InAlAs₂(001), with two interfaces", "formula": "Al24In24Sc6As40O119Si49", "method": "A stack is periodic, with two abrupt interfaces on InAlAs₂(001), and has no native oxide, interlayer, hydrogen or fixed charge. Both of the channel's faces end in Al and In. The insulator has just enough extra anions to take the electrons of the faces' cut bonds. The channel is an unstrained, ordered cell of eight atoms, and not a random alloy. The insulator was melted and quenched between the faces by the learned potential PET-MAD, with every mass set to 25 u, under restraints that keep the channel whole, its back bonds free of anions, the anions apart and the film unpolarised. Then r²SCAN relaxed it for up to about eight steps at one k-point, with the channel's inner planes held, and lined up the two sides by the potentials at their atoms. The insulator's edges are medians over 6 cells of the glass alone, which PET-MAD quenched and r²SCAN relaxed. They are from PBE0 with 1/ε∞ of exact exchange, in one snapshot of PET-MAD's zero-point and 300 K vibrations. The channel's edges are HSE06's at r²SCAN's lattice, with the valence edge raised as spin–orbit coupling raises r²SCAN's. The code is our DFT code, but for the channel's lattice and spin–orbit shift and the glass's ε∞, which are VASP's.", "check_against_measurements": {"summary": "This method failed its check, against internal photoemission from one group on 12 channels and photoemission from seven groups on silicon. Between channels, a change in the insulator's conduction edge over the channel's valence edge was 0.68 eV off (root mean square), where 0.5 was allowed and predicting no change gives 0.70. A change of insulator was 0.69 eV off for electrons, against 0.64, and 0.87 for holes, against 0.92. Without silica, both were about twice as far off as predicting no change. Against internal photoemission, the conduction edges of insulators other than silica lay 0.5 eV too low on silicon, on average, and 0.5 eV too high on germanium. Barriers for holes were 0.7 eV too high on average, and Al₂O₃'s and HfO₂'s on silicon 0.9 to 2.3 eV too high. Nine of the alloy channels weren't compared, SiGe among them. The channel's gap, which the barrier for electrons subtracts, is unchecked, as are the density, the permittivity and the bonds.", "properties": {}}, "caveats": ["The potential feels no long-range field, and it sets where the ions near the interface end up, and so the interface's dipole. Melting eight pairs again in r²SCAN moved their mean barriers by up to 0.7 eV, and the standard errors leave that out.", "A stack has a gap if r²SCAN gives it over 0.3 eV at its one k-point. The others are averaged in, and the mean is unsound if they are the majority.", "By our own rule, a cell is partly crystallised if its cations' strongest Bragg peak is over half a perfect crystal's. Glassy ones have 0.15 to 0.4 of it, and some lie between.", "The hybrid's gaps of these glasses can miss those of real films by about 2 eV either way. Silica's is 9.9 eV against a measured 8.9 (Afanas'ev and Stesmans, 2000)."], "this_stack": {"electron_barrier_ev": 3.604, "hole_barrier_ev": 4.161, "r2scan_gap_at_one_k_point_ev": 1.43}, "mean_of_all_stacks": {"electron_barrier_ev": 3.291, "hole_barrier_ev": 4.475, "percent_with_a_gap": 90.0}, "partly_crystallised": false, "strongest_bragg_peak_of_the_cations": 0.192, "mean_atom_of_the_channel_faces": {"bonds_to_insulator_anions": 2.0, "bonds_to_insulator_cations": 0.188, "bonds_along_the_face": 0.0, "share_with_under_four_bonds": 0.188}, "largest_force_left_ev_angstrom": 0.094, "quench_ps": 13.8, "structure_from_learned_potential": {"lattice_angstrom": [[11.771, 0.0, 0.0], [0.0, 11.771, 0.0], [0.0, 0.0, 33.437]], "sites_fractional": [["Al", 0.0157, 0.9859, 0.4517], ["In", 0.2239, 0.2468, 0.4418], ["Al", 0.9653, 0.4921, 0.4283], ["In", 0.2608, 0.7425, 0.4153], ["Al", 0.4621, 0.9772, 0.4433], ["In", 0.7576, 0.2312, 0.4338], ["Al", 0.542, 0.546, 0.4628], ["In", 0.7935, 0.7986, 0.43], ["As", 0.1066, 0.3737, 0.3939], ["As", 0.3787, 0.1302, 0.4], ["As", 0.1068, 0.877, 0.3938], ["As", 0.4201, 0.6074, 0.396], ["As", 0.6085, 0.3676, 0.4006], ["As", 0.9097, 0.1155, 0.3964], ["As", 0.6102, 0.8853, 0.3987], ["As", 0.8675, 0.6305, 0.387], ["Al", 0.9982, 0.2463, 0.3503], ["In", 0.2507, 0.0042, 0.3526], ["Al", 0.9978, 0.7496, 0.3496], ["In", 0.2555, 0.4982, 0.3535], ["Al", 0.5006, 0.2499, 0.3543], ["In", 0.7552, 0.0079, 0.3533], ["Al", 0.5082, 0.7518, 0.3523], ["In", 0.733, 0.4844, 0.3514], ["As", 0.1142, 0.125, 0.308], ["As", 0.3858, 0.375, 0.308], ["As", 0.1142, 0.625, 0.308], ["As", 0.3858, 0.875, 0.308], ["As", 0.6142, 0.125, 0.308], ["As", 0.8858, 0.375, 0.308], ["As", 0.6142, 0.625, 0.308], ["As", 0.8858, 0.875, 0.308], ["Al", 0.0, 0.0, 0.264], ["In", 0.25, 0.25, 0.264], ["Al", 0.0, 0.5, 0.264], ["In", 0.25, 0.75, 0.264], ["Al", 0.5, 0.0, 0.264], ["In", 0.75, 0.25, 0.264], ["Al", 0.5, 0.5, 0.264], ["In", 0.75, 0.75, 0.264], ["As", 0.1142, 0.375, 0.22], ["As", 0.3858, 0.125, 0.22], ["As", 0.1142, 0.875, 0.22], ["As", 0.3858, 0.625, 0.22], ["As", 0.6142, 0.375, 0.22], ["As", 0.8858, 0.125, 0.22], ["As", 0.6142, 0.875, 0.22], ["As", 0.8858, 0.625, 0.22], ["Al", 0.0, 0.25, 0.176], ["In", 0.25, 0.0, 0.176], ["Al", 0.0, 0.75, 0.176], ["In", 0.25, 0.5, 0.176], ["Al", 0.5, 0.25, 0.176], ["In", 0.75, 0.0, 0.176], ["Al", 0.5, 0.75, 0.176], ["In", 0.75, 0.5, 0.176], ["As", 0.1142, 0.125, 0.132], ["As", 0.3858, 0.375, 0.132], ["As", 0.1142, 0.625, 0.132], ["As", 0.3858, 0.875, 0.132], ["As", 0.6142, 0.125, 0.132], ["As", 0.8858, 0.375, 0.132], ["As", 0.6142, 0.625, 0.132], ["As", 0.8858, 0.875, 0.132], ["Al", 0.9932, 0.0074, 0.087], ["In", 0.25, 0.2491, 0.0877], ["Al", 0.0022, 0.4987, 0.0884], ["In", 0.2535, 0.7459, 0.0906], ["Al", 0.5059, 0.0037, 0.0885], ["In", 0.7568, 0.2391, 0.0855], ["Al", 0.5048, 0.4988, 0.0902], ["In", 0.7484, 0.7552, 0.0865], ["As", 0.111, 0.3684, 0.0444], ["As", 0.4016, 0.1391, 0.0426], ["As", 0.1213, 0.8829, 0.049], ["As", 0.3951, 0.6262, 0.0495], ["As", 0.6217, 0.379, 0.0454], ["As", 0.889, 0.1219, 0.0351], ["As", 0.6373, 0.9081, 0.0448], ["As", 0.8938, 0.6317, 0.0452], ["Al", 0.996, 0.2628, 0.9921], ["In", 0.2909, 0.9734, 0.0123], ["Al", 0.036, 0.7399, 0.0058], ["In", 0.2473, 0.5058, 0.0099], ["Al", 0.4942, 0.2874, 0.9976], ["In", 0.7699, 0.0016, 0.9796], ["Al", 0.517, 0.7672, 0.0161], ["In", 0.7962, 0.4655, 0.0086], ["Si", 0.7393, 0.1928, 0.734], ["O", 0.7182, 0.4862, 0.833], ["O", 0.0581, 0.2931, 0.6944], ["Si", 0.6422, 0.4287, 0.7286], ["O", 0.6365, 0.3314, 0.8843], ["Si", 0.9219, 0.8051, 0.9373], ["Si", 0.1645, 0.4021, 0.8591], ["Sc", 0.9148, 0.4111, 0.7051], ["Si", 0.4849, 0.5696, 0.782], ["O", 0.4549, 0.79, 0.5529], ["Si", 0.7527, 0.7646, 0.6501], ["O", 0.4792, 0.8994, 0.6345], ["O", 0.5554, 0.8537, 0.8045], ["O", 0.0541, 0.4823, 0.8492], ["Si", 0.0613, 0.9462, 0.7021], ["Si", 0.1465, 0.7544, 0.8473], ["Sc", 0.1125, 0.0471, 0.603], ["O", 0.9635, 0.0294, 0.7181], ["O", 0.6068, 0.69, 0.9856], ["O", 0.8634, 0.0726, 0.8486], ["O", 0.1081, 0.6978, 0.8883], ["O", 0.4737, 0.5909, 0.8314], ["O", 0.5675, 0.47, 0.7674], ["O", 0.3923, 0.3901, 0.9845], ["Si", 0.7916, 0.5974, 0.8199], ["Si", 0.3937, 0.354, 0.5094], ["Sc", 0.3548, 0.766, 0.4967], ["O", 0.6891, 0.5504, 0.4718], ["O", 0.346, 0.5424, 0.7806], ["O", 0.5087, 0.6768, 0.4913], ["O", 0.3021, 0.9475, 0.5955], ["Si", 0.6928, 0.3104, 0.5579], ["Si", 0.1455, 0.5697, 0.7331], ["O", 0.7728, 0.4662, 0.728], ["Si", 0.403, 0.7938, 0.6546], ["O", 0.8978, 0.9022, 0.4583], ["O", 0.4358, 0.9862, 0.9282], ["O", 0.1985, 0.4576, 0.7116], ["Sc", 0.9732, 0.1538, 0.6773], ["O", 0.0774, 0.6401, 0.6431], ["O", 0.3163, 0.0277, 0.863], ["O", 0.505, 0.0246, 0.4901], ["O", 0.6628, 0.1795, 0.5502], ["O", 0.1787, 0.2544, 0.7548], ["O", 0.1508, 0.4426, 0.6122], ["O", 0.3615, 0.8684, 0.4507], ["O", 0.8808, 0.1455, 0.54], ["O", 0.9878, 0.214, 0.8004], ["O", 0.0809, 0.9439, 0.5035], ["Si", 0.7679, 0.8519, 0.5595], ["O", 0.8789, 0.5115, 0.5178], ["Si", 0.1829, 0.0238, 0.8503], ["O", 0.2645, 0.3255, 0.4967], ["Si", 0.0286, 0.5669, 0.8111], ["Si", 0.1618, 0.0635, 0.5105], ["Si", 0.8128, 0.9728, 0.8788], ["O", 0.8436, 0.2408, 0.7059], ["O", 0.5038, 0.7686, 0.922], ["O", 0.1417, 0.6424, 0.9958], ["O", 0.1245, 0.1321, 0.5489], ["O", 0.7371, 0.8942, 0.8479], ["Si", 0.1572, 0.1986, 0.9169], ["O", 0.3855, 0.43, 0.5521], ["Si", 0.2588, 0.8203, 0.7294], ["O", 0.8076, 0.3132, 0.5851], ["Si", 0.0277, 0.8463, 0.5378], ["O", 0.2725, 0.7033, 0.8352], ["O", 0.0166, 0.5989, 0.7144], ["O", 0.2831, 0.8201, 0.9294], ["Si", 0.7818, 0.4618, 0.4885], ["O", 0.4032, 0.1087, 0.6438], ["O", 0.7499, 0.0249, 0.9179], ["O", 0.7662, 0.8315, 0.6076], ["O", 0.7297, 0.8601, 0.6846], ["Si", 0.3807, 0.0849, 0.9003], ["O", 0.1, 0.0219, 0.6629], ["Sc", 0.226, 0.3318, 0.5805], ["O", 0.5605, 0.2482, 0.9541], ["Si", 0.4909, 0.8193, 0.7632], ["O", 0.4156, 0.8529, 0.9892], ["Si", 0.3332, 0.5813, 0.8283], ["Si", 0.5571, 0.7012, 0.5373], ["O", 0.8958, 0.6663, 0.9341], ["O", 0.7417, 0.1147, 0.479], ["O", 0.3002, 0.0531, 0.5121], ["O", 0.1161, 0.1034, 0.8839], ["O", 0.5031, 0.5466, 0.94], ["O", 0.6854, 0.6435, 0.9127], ["O", 0.5505, 0.8936, 0.7278], ["Si", 0.7495, 0.3899, 0.8667], ["O", 0.8126, 0.463, 0.9027], ["O", 0.4677, 0.4298, 0.4799], ["O", 0.167, 0.0855, 0.8076], ["O", 0.145, 0.8923, 0.8469], ["O", 0.3674, 0.3214, 0.6149], ["Si", 0.6935, 0.8386, 0.8066], ["O", 0.6973, 0.0684, 0.7176], ["O", 0.7202, 0.702, 0.8022], ["O", 0.0571, 0.7255, 0.5176], ["Si", 0.4209, 0.0093, 0.6116], ["O", 0.314, 0.8452, 0.6858], ["O", 0.7162, 0.3635, 0.5133], ["O", 0.0052, 0.3369, 0.5546], ["O", 0.9694, 0.1674, 0.6128], ["O", 0.2079, 0.19, 0.6176], ["Si", 0.3967, 0.4613, 0.9413], ["Si", 0.988, 0.4739, 0.5442], ["Si", 0.4096, 0.8551, 0.9389], ["O", 0.4687, 0.6912, 0.676], ["O", 0.1139, 0.52, 0.7769], ["O", 0.9727, 0.5493, 0.5834], ["Si", 0.1844, 0.3183, 0.712], ["O", 0.0415, 0.5916, 0.4541], ["O", 0.7448, 0.8958, 0.7657], ["O", 0.1552, 0.3315, 0.9012], ["O", 0.8911, 0.8335, 0.5408], ["Si", 0.1255, 0.2129, 0.7965], ["O", 0.479, 0.5265, 0.624], ["Si", 0.4959, 0.4709, 0.5806], ["O", 0.2394, 0.6569, 0.4764], ["Si", 0.3221, 0.2221, 0.6432], ["Sc", 0.1856, 0.6884, 0.9376], ["O", 0.1807, 0.3022, 0.8274], ["O", 0.0239, 0.8199, 0.688], ["Si", 0.813, 0.6016, 0.9033], ["O", 0.7771, 0.1781, 0.7812], ["Si", 0.8632, 0.185, 0.8194], ["O", 0.8475, 0.8473, 0.975], ["Si", 0.1128, 0.6226, 0.493], ["O", 0.3345, 0.7381, 0.6166], ["O", 0.6387, 0.2888, 0.7296], ["O", 0.3553, 0.8412, 0.7633], ["O", 0.2805, 0.5338, 0.9449], ["O", 0.4472, 0.2291, 0.52], ["O", 0.8582, 0.4062, 0.4519], ["O", 0.8925, 0.3563, 0.9792], ["O", 0.2488, 0.7976, 0.5406], ["O", 0.107, 0.5096, 0.522], ["O", 0.8499, 0.6479, 0.8602], ["Si", 0.5302, 0.2785, 0.9078], ["O", 0.9487, 0.4554, 0.6522], ["O", 0.5792, 0.4916, 0.6908], ["Si", 0.9942, 0.6918, 0.677], ["O", 0.0694, 0.8989, 0.5792], ["O", 0.2882, 0.1563, 0.9276], ["O", 0.1197, 0.1076, 0.4657], ["O", 0.0487, 0.8016, 0.9574], ["O", 0.5552, 0.5778, 0.5568], ["O", 0.513, 0.6839, 0.7571], ["O", 0.4232, 0.368, 0.9074], ["O", 0.7279, 0.9761, 0.5453], ["O", 0.214, 0.6885, 0.7308], ["O", 0.9002, 0.5537, 0.7943], ["O", 0.2891, 0.2608, 0.6882], ["O", 0.5916, 0.3736, 0.5807], ["O", 0.6583, 0.6646, 0.6437], ["O", 0.8636, 0.6926, 0.6632], ["Si", 0.9205, 0.2365, 0.5741], ["Si", 0.7536, 0.0998, 0.526], ["Si", 0.5759, 0.6621, 0.9398], ["O", 0.4695, 0.0537, 0.5689], ["Si", 0.0411, 0.5172, 0.624], ["Si", 0.6843, 0.9316, 0.7233], ["O", 0.0823, 0.1969, 0.9573], ["O", 0.1612, 0.9157, 0.7345], ["O", 0.9087, 0.8823, 0.8973], ["O", 0.6782, 0.7612, 0.5393], ["Si", 0.3278, 0.8173, 0.5777], ["O", 0.2737, 0.4874, 0.8569], ["Si", 0.4332, 0.0918, 0.5234], ["O", 0.4829, 0.1659, 0.8856], ["O", 0.8292, 0.2929, 0.8478], ["O", 0.057, 0.7015, 0.815], ["Si", 0.5503, 0.59, 0.6591]]}, "structure_after_r2scan": {"lattice_angstrom": [[11.771, 0.0, 0.0], [0.0, 11.771, 0.0], [0.0, 0.0, 33.437]], "sites_fractional": [["Al", 0.007, 0.9813, 0.4507], ["In", 0.2141, 0.2395, 0.4418], ["Al", 0.9555, 0.488, 0.4282], ["In", 0.2539, 0.7374, 0.4163], ["Al", 0.4541, 0.9719, 0.444], ["In", 0.749, 0.2261, 0.4348], ["Al", 0.5272, 0.5425, 0.4633], ["In", 0.7833, 0.7885, 0.4314], ["As", 0.1014, 0.3715, 0.3945], ["As", 0.3736, 0.1278, 0.401], ["As", 0.1022, 0.8721, 0.394], ["As", 0.414, 0.6053, 0.3967], ["As", 0.6004, 0.362, 0.4014], ["As", 0.9043, 0.116, 0.3971], ["As", 0.6041, 0.8812, 0.3996], ["As", 0.861, 0.6269, 0.3863], ["Al", 0.9956, 0.2442, 0.3503], ["In", 0.2474, 0.0007, 0.353], ["Al", 0.994, 0.7461, 0.3496], ["In", 0.2522, 0.495, 0.3538], ["Al", 0.4962, 0.2459, 0.3539], ["In", 0.7518, 0.0039, 0.3543], ["Al", 0.5044, 0.749, 0.3526], ["In", 0.7267, 0.4786, 0.3517], ["As", 0.1142, 0.125, 0.308], ["As", 0.3858, 0.375, 0.308], ["As", 0.1142, 0.625, 0.308], ["As", 0.3858, 0.875, 0.308], ["As", 0.6142, 0.125, 0.308], ["As", 0.8858, 0.375, 0.308], ["As", 0.6142, 0.625, 0.308], ["As", 0.8858, 0.875, 0.308], ["Al", 0.0, 0.0, 0.264], ["In", 0.25, 0.25, 0.264], ["Al", 0.0, 0.5, 0.264], ["In", 0.25, 0.75, 0.264], ["Al", 0.5, 0.0, 0.264], ["In", 0.75, 0.25, 0.264], ["Al", 0.5, 0.5, 0.264], ["In", 0.75, 0.75, 0.264], ["As", 0.1142, 0.375, 0.22], ["As", 0.3858, 0.125, 0.22], ["As", 0.1142, 0.875, 0.22], ["As", 0.3858, 0.625, 0.22], ["As", 0.6142, 0.375, 0.22], ["As", 0.8858, 0.125, 0.22], ["As", 0.6142, 0.875, 0.22], ["As", 0.8858, 0.625, 0.22], ["Al", 0.0, 0.25, 0.176], ["In", 0.25, 0.0, 0.176], ["Al", 0.0, 0.75, 0.176], ["In", 0.25, 0.5, 0.176], ["Al", 0.5, 0.25, 0.176], ["In", 0.75, 0.0, 0.176], ["Al", 0.5, 0.75, 0.176], ["In", 0.75, 0.5, 0.176], ["As", 0.1142, 0.125, 0.132], ["As", 0.3858, 0.375, 0.132], ["As", 0.1142, 0.625, 0.132], ["As", 0.3858, 0.875, 0.132], ["As", 0.6142, 0.125, 0.132], ["As", 0.8858, 0.375, 0.132], ["As", 0.6142, 0.625, 0.132], ["As", 0.8858, 0.875, 0.132], ["Al", 0.9922, 0.0081, 0.0868], ["In", 0.2491, 0.2498, 0.0875], ["Al", 0.0015, 0.4987, 0.0881], ["In", 0.2524, 0.7475, 0.0905], ["Al", 0.5035, 0.0048, 0.0881], ["In", 0.7555, 0.2407, 0.0854], ["Al", 0.5045, 0.4984, 0.0895], ["In", 0.7467, 0.7562, 0.0869], ["As", 0.1079, 0.3669, 0.0439], ["As", 0.3989, 0.1398, 0.0417], ["As", 0.1189, 0.8831, 0.0482], ["As", 0.3928, 0.626, 0.0491], ["As", 0.6195, 0.3785, 0.0443], ["As", 0.8833, 0.1194, 0.0353], ["As", 0.6324, 0.905, 0.0441], ["As", 0.8906, 0.6322, 0.0455], ["Al", 0.9877, 0.2619, 0.9929], ["In", 0.2839, 0.9781, 0.0104], ["Al", 0.0317, 0.7392, 0.0063], ["In", 0.2438, 0.5065, 0.01], ["Al", 0.4891, 0.2882, 0.9967], ["In", 0.7594, 0.999, 0.98], ["Al", 0.511, 0.7658, 0.0142], ["In", 0.791, 0.4704, 0.0075], ["Si", 0.7221, 0.1861, 0.7349], ["O", 0.7066, 0.482, 0.8316], ["O", 0.0412, 0.2865, 0.6952], ["Si", 0.6249, 0.421, 0.7294], ["O", 0.6215, 0.3279, 0.8821], ["Si", 0.9089, 0.8003, 0.9376], ["Si", 0.146, 0.3977, 0.8592], ["Sc", 0.8984, 0.4047, 0.7064], ["Si", 0.4687, 0.5632, 0.7828], ["O", 0.4384, 0.7838, 0.5545], ["Si", 0.7359, 0.7575, 0.6509], ["O", 0.4629, 0.8914, 0.635], ["O", 0.5404, 0.8477, 0.8055], ["O", 0.0358, 0.4777, 0.8489], ["Si", 0.0444, 0.9387, 0.7025], ["Si", 0.132, 0.7502, 0.8477], ["Sc", 0.0954, 0.0426, 0.6035], ["O", 0.9456, 0.0209, 0.7184], ["O", 0.5989, 0.692, 0.9821], ["O", 0.8501, 0.068, 0.8485], ["O", 0.0932, 0.6937, 0.8886], ["O", 0.4573, 0.5841, 0.8321], ["O", 0.5495, 0.4626, 0.7679], ["O", 0.3904, 0.3945, 0.9838], ["Si", 0.7797, 0.5934, 0.819], ["Si", 0.3785, 0.3485, 0.5098], ["Sc", 0.3402, 0.7643, 0.498], ["O", 0.6751, 0.5457, 0.4718], ["O", 0.3297, 0.5379, 0.7809], ["O", 0.493, 0.6722, 0.4925], ["O", 0.2856, 0.942, 0.5967], ["Si", 0.6767, 0.3031, 0.5568], ["Si", 0.1304, 0.5637, 0.7334], ["O", 0.7557, 0.4574, 0.7293], ["Si", 0.3864, 0.7864, 0.6554], ["O", 0.8899, 0.8969, 0.4567], ["O", 0.4204, 0.9875, 0.9286], ["O", 0.1821, 0.4512, 0.7118], ["Sc", 0.9558, 0.1467, 0.6783], ["O", 0.0592, 0.6322, 0.6433], ["O", 0.3015, 0.0251, 0.8628], ["O", 0.4927, 0.0186, 0.4914], ["O", 0.6466, 0.1723, 0.5487], ["O", 0.163, 0.2481, 0.7551], ["O", 0.1321, 0.4332, 0.6127], ["O", 0.3529, 0.8632, 0.4511], ["O", 0.8652, 0.1371, 0.5408], ["O", 0.9711, 0.2093, 0.7995], ["O", 0.0666, 0.9382, 0.5039], ["Si", 0.7524, 0.8445, 0.5602], ["O", 0.8645, 0.5063, 0.5178], ["Si", 0.1677, 0.0196, 0.8509], ["O", 0.2492, 0.3203, 0.497], ["Si", 0.0136, 0.5636, 0.8111], ["Si", 0.1487, 0.0564, 0.511], ["Si", 0.8004, 0.9682, 0.8791], ["O", 0.827, 0.2339, 0.707], ["O", 0.4922, 0.7717, 0.9194], ["O", 0.1368, 0.6423, 0.9955], ["O", 0.111, 0.1264, 0.5491], ["O", 0.724, 0.8897, 0.8483], ["Si", 0.1417, 0.1951, 0.9172], ["O", 0.3682, 0.4235, 0.5527], ["Si", 0.2433, 0.8142, 0.7301], ["O", 0.7898, 0.3057, 0.5847], ["Si", 0.0119, 0.8417, 0.5379], ["O", 0.2579, 0.6987, 0.8356], ["O", 0.001, 0.5922, 0.7149], ["O", 0.2715, 0.8183, 0.9285], ["Si", 0.7685, 0.4569, 0.4881], ["O", 0.3872, 0.1019, 0.6449], ["O", 0.7383, 0.0214, 0.9179], ["O", 0.7518, 0.8243, 0.6084], ["O", 0.7121, 0.8535, 0.6852], ["Si", 0.366, 0.0843, 0.8998], ["O", 0.0824, 0.0155, 0.6635], ["Sc", 0.2101, 0.3246, 0.5806], ["O", 0.5498, 0.2464, 0.9524], ["Si", 0.4753, 0.8128, 0.7644], ["O", 0.4075, 0.8504, 0.9881], ["Si", 0.3168, 0.5759, 0.8287], ["Si", 0.54, 0.6949, 0.5386], ["O", 0.8819, 0.6617, 0.9337], ["O", 0.731, 0.1041, 0.4786], ["O", 0.287, 0.0444, 0.513], ["O", 0.1008, 0.0988, 0.8843], ["O", 0.4943, 0.5489, 0.9366], ["O", 0.6735, 0.6481, 0.9083], ["O", 0.5339, 0.8869, 0.7288], ["Si", 0.7354, 0.3868, 0.866], ["O", 0.7947, 0.4611, 0.9024], ["O", 0.4533, 0.4254, 0.4807], ["O", 0.1502, 0.0805, 0.808], ["O", 0.1306, 0.888, 0.8472], ["O", 0.3525, 0.3137, 0.6149], ["Si", 0.6788, 0.8341, 0.8074], ["O", 0.6802, 0.062, 0.718], ["O", 0.7067, 0.698, 0.8025], ["O", 0.0423, 0.7204, 0.5182], ["Si", 0.4049, 0.0026, 0.6127], ["O", 0.299, 0.8398, 0.6867], ["O", 0.7034, 0.3565, 0.5123], ["O", 0.9878, 0.33, 0.5543], ["O", 0.9536, 0.1629, 0.6132], ["O", 0.1928, 0.1832, 0.618], ["Si", 0.3892, 0.4626, 0.9403], ["Si", 0.9727, 0.4677, 0.5446], ["Si", 0.3977, 0.8547, 0.9382], ["O", 0.4511, 0.6828, 0.6765], ["O", 0.0999, 0.5155, 0.7773], ["O", 0.9543, 0.5404, 0.5842], ["Si", 0.1676, 0.312, 0.7124], ["O", 0.0289, 0.5864, 0.4551], ["O", 0.7287, 0.891, 0.7662], ["O", 0.1361, 0.3277, 0.9012], ["O", 0.8749, 0.8271, 0.5406], ["Si", 0.1089, 0.2075, 0.7968], ["O", 0.4636, 0.5172, 0.6248], ["Si", 0.4789, 0.4628, 0.5812], ["O", 0.2265, 0.6532, 0.4775], ["Si", 0.3064, 0.2155, 0.6436], ["Sc", 0.1751, 0.6854, 0.9374], ["O", 0.1627, 0.2976, 0.8275], ["O", 0.0078, 0.8126, 0.6879], ["Si", 0.8004, 0.5998, 0.9019], ["O", 0.7597, 0.1725, 0.7819], ["Si", 0.8479, 0.1802, 0.8196], ["O", 0.8322, 0.8432, 0.9743], ["Si", 0.0997, 0.6177, 0.494], ["O", 0.316, 0.7318, 0.6176], ["O", 0.6209, 0.2811, 0.7299], ["O", 0.3394, 0.8339, 0.7641], ["O", 0.2719, 0.5332, 0.9436], ["O", 0.431, 0.223, 0.5204], ["O", 0.8463, 0.4031, 0.4515], ["O", 0.8864, 0.3572, 0.9795], ["O", 0.2325, 0.7939, 0.5417], ["O", 0.0925, 0.505, 0.5233], ["O", 0.8432, 0.6409, 0.8587], ["Si", 0.5163, 0.2765, 0.9066], ["O", 0.9307, 0.4481, 0.6533], ["O", 0.5635, 0.4842, 0.6915], ["Si", 0.9774, 0.6843, 0.6776], ["O", 0.0517, 0.8951, 0.5794], ["O", 0.2743, 0.1571, 0.9266], ["O", 0.1101, 0.1002, 0.4658], ["O", 0.0357, 0.7976, 0.9575], ["O", 0.5368, 0.5714, 0.5578], ["O", 0.4984, 0.6775, 0.7582], ["O", 0.411, 0.3676, 0.9064], ["O", 0.7122, 0.9685, 0.546], ["O", 0.1989, 0.6822, 0.7304], ["O", 0.8869, 0.5514, 0.7923], ["O", 0.2719, 0.2551, 0.6883], ["O", 0.5749, 0.366, 0.5793], ["O", 0.6411, 0.658, 0.6443], ["O", 0.8462, 0.6851, 0.6644], ["Si", 0.9036, 0.2303, 0.5743], ["Si", 0.7389, 0.0912, 0.5259], ["Si", 0.5657, 0.6652, 0.9365], ["O", 0.4536, 0.048, 0.5701], ["Si", 0.0231, 0.5085, 0.6247], ["Si", 0.6673, 0.9251, 0.724], ["O", 0.0703, 0.1913, 0.9579], ["O", 0.1445, 0.9084, 0.7349], ["O", 0.8961, 0.8771, 0.8972], ["O", 0.6618, 0.7538, 0.5407], ["Si", 0.3108, 0.8118, 0.579], ["O", 0.2555, 0.4823, 0.8568], ["Si", 0.4193, 0.0854, 0.5243], ["O", 0.4676, 0.1645, 0.8843], ["O", 0.8161, 0.2892, 0.8477], ["O", 0.0436, 0.6978, 0.8148], ["Si", 0.5337, 0.5823, 0.6598]]}, "definitions": "The barrier for holes is the channel's valence edge less the insulator's, and that for electrons is the insulator's conduction edge less the channel's. By our own rule, the glass's valence edge passes over one filled level for every 20 anions, which in oxides usually puts it 0.2 to 0.7 eV under the highest, and with nitrogen can put it further. Its conduction edge passes over up to as many empty levels that are spread over fewer than ten atoms.", "run_times": ["r²SCAN and HSE06 on the channel's crystal in our DFT code (8 atoms): 322 s on 16 vCPUs (Intel Xeon).", "melt, quench and vibrations of the glass with PET-MAD, 6 runs (115 atoms): 929 to 3,135 s each on 4 vCPUs (AMD EPYC, Intel Xeon).", "r²SCAN relaxation of the glass in our DFT code, 6 runs (115 atoms): 183 to 496 s each on 16 vCPUs (AMD EPYC, Intel Xeon).", "levels of the glass in our DFT code, once with HSE06 and twice with dielectric-dependent PBE0, 6 runs (115 atoms): 244 to 432 s each on 16 vCPUs (AMD EPYC, Intel Xeon).", "melt and quench of the insulator on the channel with PET-MAD, 10 runs (262 atoms): 617 to 1,680 s each on 16 vCPUs (AMD EPYC, Intel Xeon).", "r²SCAN relaxation of the stack in our DFT code, 10 runs (262 atoms): 230 to 549 s each on 16 vCPUs (AMD EPYC, Intel Xeon)."]}